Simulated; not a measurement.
{"material": "HfO2 with Si on 6.25% of the cation sites, as a (111) film at +2% biaxial strain", "series": ["Fluorite oxides with 2 Si on cation sites, in a cell of 32 formula units, as a (111) film at +2% strain: the host changes", "HfO2 with 2 Si on cation sites, in a cell of 32 formula units, as a (111) film: the strain changes", "HfO2 with 2 X on cation sites, in a cell of 32 formula units, as a (111) film at +2% strain: the element X changes", "HfO2 with n Si on cation sites, in a cell of 32 formula units, as a (111) film at +2% strain: the number n changes"], "method": "Plane-wave PAW DFT in our DFT code, with static nuclei, in a neutral periodic cell of 32 formula units, Hf30Si2O64. Structures were searched with the learned potential PET-MAD, which also proposed the steps, and relaxed on r²SCAN+rVV10's forces at the k-point (¼, ¼, ¼). Values in r²SCAN, PBEsol and LDA are each relaxed again in that functional, on its own lattice, and HSE06's are single points on the r²SCAN+rVV10 structures. Energies, gaps and charges are taken on four k-points that include Γ, after a search for lower electronic states, which also tries spin in the main method, and in the others if the gap is narrow. A gap is between the last filled and the first empty level there, a defect's included. The smooth cutoff is centred at 570 eV, or 510 eV in HSE06. The film is a bulk cell with no surfaces, whose plane is held at this strain from the same composition's stress-free polar phase (positive is tensile). It can stretch and shear out of that plane. The polar phase's long axis is a, its polar and spacer layers alternate along b, and its polar axis is c. Space groups are those of the pure oxides. The starting state was tested for a plateau by relaxing its atoms further, towards 0.001 eV/Å, and then its cell if they moved, and any fall of over 0.5 meV per formula unit was kept. The reversed states and any minimum on a route weren't tested so. The cations are in one fixed quasi-random arrangement. Coordinations are Hoppe's effective ones, with their weighted bond lengths. The dopants' and vacancies' sites aren't searched again in the reversed state, so it can differ in energy. Uniform reversal is a climbing elastic band on which the rows of anions along c are held in step, as is the ions' net shift along a and b. The atoms are otherwise free. A barrier is its top over the starting state. That top wasn't tested for a second unstable direction, so a lower way may lie beside it. The polarisation is half the charge that a reversal moves along c, by Berry phases. Those phases, and the images' and the reversed state's energies, are at (¼, ¼, ¼). The steepest slope is the field along c at which the band's own path would run downhill throughout. Nothing is relaxed in a field, so it only estimates the intrinsic coercive field. Real films switch by nuclei and moving walls, at lower fields. The free path holds no atoms, and its barrier depends on the cell's size. It was searched with PET-MAD, on which its way between the saddles rests. The other methods have only the saddle that is highest in the main one.", "known_errors": ["The checks against measurements give mean differences, for r²SCAN+rVV10 unless another method is named. Our marks were set beforehand. A value's is in brackets, and changes between compositions or stresses have to be within 50% of their size, with 80% going the right way.", "The polarisation by the tetragonal route, against spontaneous ones inferred from Y-doped HfO2 films: 12% off on 3 values (mark 20%). This met our marks.", "That polarisation, against √3 times the remanent one of (111) HfO2 films with Ce, Y or Zr: 2.1 times as large on 5 values (mark 20%); the changes are 46% off; 2 of 2 go the right way. This missed our marks. A remanent value counts only the part of a film that is polar and switches.", "The steepest slope of a uniform reversal's energy against its polarisation, on the route where it's least, against the coercive fields along c of (111) HfO2 films with Ce, Y or Zr: 7.7 times as large on 5 values (mark 50%). This missed our marks. Films switch by nuclei and moving walls.", "Barriers have no measured values. Other dopants weren't checked, nor the effects of vacancies or strain.", "VASP's r²SCAN+rVV10 differs by 4% on 22 barriers (of 74 meV per formula unit on average).", "In undoped crystals, on 24 barriers (of 106 meV per formula unit on average), the differences from the RPA are 5% for r²SCAN+rVV10, 7% for r²SCAN, 5% for PBEsol, 9% for LDA and 12% for HSE06.", "The free path is searched twice, the second time harder, and the lower sound one is kept. ", "Our DFT code warns that the Berry phases' mesh is coarse, but 2×2×4 k-points changed 15 polarisations by 0.3% at most.", "Another quasi-random arrangement of the dopants changed 48 uniform barriers by 11% on average, and 37 meV per formula unit at most."], "doubts": ["Some of these results are doubtful; see the notes after them."], "starting_state": {"r²SCAN+rVV10": {"a_b_c_A": [5.316, 5.035, 5.029], "angles_deg": [91.6, 91.6, 91.3], "volume_per_cation_site_A3": 33.62, "by_element": {"Si": {"coordination": 5.0, "bond_A": 1.783, "bader_charge_e": 3.3}, "Hf": {"coordination": 6.3, "bond_A": 2.116, "bader_charge_e": 2.73}, "O": {"coordination": 3.0, "bond_A": 2.079, "bader_charge_e": -1.38}}, "mean_anion_shifts_from_fluorite_A": {"tetragonal_along_a": 0.414, "polar_along_c": 0.18, "antipolar_along_c": 0.267}, "mean_stress_in_the_plane_GPa": 4.0}, "gap_eV": {"r²SCAN+rVV10": 4.86, "HSE06": 6.03}}, "uniform_reversal": {"by the tetragonal structure": {"motion": "The threefold oxygens go back through their fluorite sites, and the same layers end polar.", "barrier_meV_per_formula_unit": {"r²SCAN+rVV10": 8.8, "PBEsol": 15.5, "LDA": 19.3, "HSE06": 6.7}, "polarisation_uC_per_cm2": {"r²SCAN+rVV10": 33.9, "PBEsol": 34.5, "LDA": 39.0}, "steepest_slope_as_a_field_there_and_back_MV_per_cm": {"PBEsol": [35.2, 10.4]}, "reversed_state's_energy_meV_per_formula_unit": {"r²SCAN+rVV10": 2.3, "PBEsol": 5.6, "LDA": 10.4}, "no_field": "In r²SCAN+rVV10 and LDA the band takes another way, or is too irregular for one.", "r²SCAN+rVV10": {"tetragonal_minimum": "a distorted one, in which only 33% of the Hf and Zr that could have eight bonds keep them", "note": "A structure on the way lies below both polar states, so they're only metastable against it.", "polarisation_normal_to_the_film_uC_per_cm2": 19.4, "anions'_mean_travel_against_the_cations_A": 0.373, "effective_charge_of_an_anion_over_that_travel_e": -1.9, "images": {"charge_switched_uC_per_cm2": [0.0, 3.9, 8.6, 14.0, 20.3, 26.9, 32.3, 37.6, 37.6, 41.5, 47.7, 54.5, 58.3, 62.7, 67.7], "energy_meV_per_formula_unit": [0.0, 5.3, 7.5, 4.4, -8.4, -22.2, -28.9, 4.5, -7.9, -5.9, 3.5, 8.9, 7.1, 3.0, 2.3], "largest_force_left_eV_per_A": 0.04}}, "top": {"r²SCAN+rVV10": {"a_b_c_A": [5.26, 5.068, 5.048], "angles_deg": [91.0, 92.1, 91.5], "volume_per_cation_site_A3": 33.6, "by_element": {"Si": {"coordination": 4.0, "bond_A": 1.657, "bader_charge_e": 3.31}, "Hf": {"coordination": 6.2, "bond_A": 2.115, "bader_charge_e": 2.73}, "O": {"coordination": 2.9, "bond_A": 2.058, "bader_charge_e": -1.39}}, "mean_anion_shifts_from_fluorite_A": {"tetragonal_along_a": 0.361, "polar_along_c": -0.117, "antipolar_along_c": -0.111}, "mean_stress_in_the_plane_GPa": 1.9}, "gap_eV": {"r²SCAN+rVV10": 4.92, "HSE06": 6.11}}}, "with the layers changing roles": {"motion": "The spacer layers turn polar as the polar ones turn into spacers. Halfway is the Pbcn structure, or the tetragonal one where the antipolar shift vanishes.", "barrier_meV_per_formula_unit": {"r²SCAN+rVV10": 23.4, "PBEsol": 24.9, "LDA": 51.5, "HSE06": 4.3}, "HSE06_along_the_band": {"about": "The r²SCAN+rVV10 top is image 7, where the start is 0. HSE06 was run on each inner image whose r²SCAN+rVV10 energy over the start is positive and exceeds 80% of HSE06's at that top, and its highest counts as its top. Its own path wasn't relaxed.", "energy_by_image_meV_per_formula_unit": {"1": -0.9, "2": 1.0, "3": 1.0, "4": -2.5, "5": -9.0, "6": -7.6, "7": 0.6, "8": 4.3, "9": 3.6, "10": 0.3}}, "another_way": "In r²SCAN+rVV10 this band keeps an antipolar shift halfway, as the Pbcn structure does. A second band to the same state, begun by the tetragonal structure, has a barrier of 14.7 meV per formula unit. So this route's other values aren't for the lowest way to that state.", "polarisation_uC_per_cm2": {"r²SCAN+rVV10": 29.8, "PBEsol": 30.6, "LDA": 35.7}, "steepest_slope_as_a_field_there_and_back_MV_per_cm": {"r²SCAN+rVV10": [7.0, 9.8], "PBEsol": [7.3, 13.6], "LDA": [11.4, 16.3]}, "reversed_state's_energy_meV_per_formula_unit": {"r²SCAN+rVV10": -4.8, "PBEsol": -0.8, "LDA": -0.1}, "antipolar_shift_near_halfway_A": {"r²SCAN+rVV10": 0.33, "PBEsol": 0.33, "LDA": 0.3}, "r²SCAN+rVV10": {"polarisation_normal_to_the_film_uC_per_cm2": 17.1, "anions'_mean_travel_against_the_cations_A": 0.333, "effective_charge_of_an_anion_over_that_travel_e": -1.88, "images": {"charge_switched_uC_per_cm2": [0.0, 4.5, 10.1, 15.6, 20.9, 25.8, 33.8, 41.3, 43.5, 46.1, 50.1, 54.9, 59.6], "energy_meV_per_formula_unit": [0.0, 3.8, 11.8, 18.4, 21.2, 20.7, 21.1, 23.4, 21.6, 16.9, 9.0, -0.3, -4.8], "largest_force_left_eV_per_A": 0.04}}, "top": {"r²SCAN+rVV10": {"a_b_c_A": [5.468, 4.973, 5.085], "angles_deg": [91.7, 89.3, 90.2], "volume_per_cation_site_A3": 34.55, "by_element": {"Si": {"coordination": 5.2, "bond_A": 1.784, "bader_charge_e": 3.31}, "Hf": {"coordination": 5.8, "bond_A": 2.089, "bader_charge_e": 2.74}, "O": {"coordination": 2.8, "bond_A": 2.053, "bader_charge_e": -1.39}}, "mean_anion_shifts_from_fluorite_A": {"tetragonal_along_a": 0.487, "polar_along_c": -0.054, "antipolar_along_c": 0.307}, "mean_stress_in_the_plane_GPa": 1.8}, "gap_eV": {"r²SCAN+rVV10": 5.26, "HSE06": 6.44}}}, "across the cation planes": {"motion": "The threefold oxygens go on through a plane of cations, by the Pbcm structure. That moves charge the opposite way to the other two routes.", "no_band_to_a_reversed_state": "In r²SCAN+rVV10 the reversed state distorted past our own limits for counting it as that phase, or changed its variant. It ended 0.27 Å rms from the pure polar phase, with 3 atoms over 0.7 Å from its sites, and 36% of the way to the Pbcn phase."}}, "easiest_uniform_route": {"r²SCAN+rVV10": "by the tetragonal structure", "PBEsol": "by the tetragonal structure", "LDA": "by the tetragonal structure", "HSE06": "with the layers changing roles", "note": "r²SCAN+rVV10 counts the second band with the layers changing roles. The other methods have only the first bands."}, "lowest_free_path_found": {"search": "PET-MAD relaxed 12 paths, towards 2 reversed states. The one that was kept, by its r²SCAN+rVV10 top, began as the route by the tetragonal structure, taken as a moving front. It has 3 high summits in PET-MAD, of which r²SCAN+rVV10 refined 2. No path began from the second, lower band with the layers changing roles, which might have led to a lower one.", "barrier_meV_per_formula_unit": {"r²SCAN+rVV10": 4.8, "PBEsol": 5.6, "HSE06": 4.1}, "PET-MAD": {"deepest_well_on_the_way_under_both_polar_states_meV_per_formula_unit": 24}, "r²SCAN+rVV10": {"barrier_eV_per_cell": 0.15, "barrier_over_the_lowest_uniform_one": 0.55, "rows_of_oxygen_at_the_top": {"under a fifth of the way": 8, "on their way": 0, "over four fifths of the way": 0}}, "top": {"r²SCAN+rVV10": {"a_b_c_A": [5.323, 5.023, 5.04], "angles_deg": [91.6, 91.4, 91.3], "volume_per_cation_site_A3": 33.66, "by_element": {"Si": {"coordination": 4.9, "bond_A": 1.775, "bader_charge_e": 3.3}, "Hf": {"coordination": 6.2, "bond_A": 2.114, "bader_charge_e": 2.73}, "O": {"coordination": 3.0, "bond_A": 2.074, "bader_charge_e": -1.38}}, "mean_anion_shifts_from_fluorite_A": {"tetragonal_along_a": 0.407, "polar_along_c": 0.17, "antipolar_along_c": 0.24}, "mean_stress_in_the_plane_GPa": 4.2}, "gap_eV": {"r²SCAN+rVV10": 4.9, "HSE06": 6.09}}}, "changes": {"from": "HfO2 with Si on 6.25% of the cation sites, as a (111) film at 0% biaxial strain", "the barrier to uniform reversal by the tetragonal structure, in meV per formula unit": {"r²SCAN+rVV10": -19.6, "PBEsol": -18.0, "LDA": -23.2, "HSE06": -16.1, "methods_agree_on_the_sign": "yes among these, but the polar phase isn't kept in r²SCAN"}, "the barrier to uniform reversal with the layers changing roles, in meV per formula unit": {"r²SCAN+rVV10": -16.6, "PBEsol": -13.6, "LDA": -14.1, "HSE06": -8.5, "methods_agree_on_the_sign": "yes among these, but the polar phase isn't kept in r²SCAN"}, "the barrier on the lowest free path found, in meV per formula unit": {"r²SCAN+rVV10": -15.8, "PBEsol": -19.4, "methods_agree_on_the_sign": "yes among these, but the polar phase isn't kept in r²SCAN, and there is no value in LDA"}, "the polarisation that reverses by the tetragonal structure, in μC/cm²": {"r²SCAN+rVV10": -7.5, "PBEsol": -8.0, "LDA": -7.9, "methods_agree_on_the_sign": "yes among these, but the polar phase isn't kept in r²SCAN"}}, "r²SCAN+rVV10_structure_at_the_top_by_the_tetragonal_structure": {"cell_A": [[10.519, -0.042, -0.141], [-0.232, 10.133, -0.141], [-0.232, -0.042, 10.093]], "fractional_positions": {"Si": "0.0007 0.0181 0.0178; 0.2987 0.4537 0.3019", "Hf": "0.9943 0.0060 0.5233; 0.0140 0.2543 0.2547; 0.0057 0.2536 0.7740; 0.9959 0.5208 0.0313; 0.9813 0.5156 0.5200; 0.0042 0.7764 0.2487; 0.0033 0.7642 0.7779; 0.2602 0.0050 0.2551; 0.2607 0.9859 0.7561; 0.2469 0.2567 0.0199; 0.2360 0.2392 0.5290; 0.2422 0.5038 0.7554; 0.2515 0.7350 0.0101; 0.2291 0.7364 0.4973; 0.4868 0.0078 0.0148; 0.4854 0.9994 0.5188; 0.5198 0.2394 0.2761; 0.4958 0.2515 0.7782; 0.4953 0.5077 0.0299; 0.5008 0.4962 0.5377; 0.5131 0.7483 0.2671; 0.5112 0.7388 0.7670; 0.7580 0.9954 0.2658; 0.7579 0.0064 0.7698; 0.7403 0.2437 0.0137; 0.7456 0.2345 0.5238; 0.7594 0.4853 0.2647; 0.7688 0.5029 0.7763; 0.7339 0.7437 0.0265; 0.7346 0.7424 0.5258", "O": "0.1744 0.1611 0.1807; 0.0950 0.1353 0.4141; 0.1450 0.1233 0.6679; 0.0872 0.1251 0.9339; 0.0872 0.3644 0.0951; 0.1814 0.3679 0.3586; 0.0907 0.3645 0.6086; 0.1730 0.3453 0.8500; 0.1291 0.6583 0.1372; 0.0620 0.6563 0.4069; 0.1409 0.6216 0.6388; 0.1072 0.6116 0.8895; 0.0832 0.9221 0.1187; 0.1622 0.8735 0.3620; 0.0910 0.8684 0.6267; 0.1713 0.8508 0.8662; 0.4068 0.1448 0.1375; 0.3552 0.1301 0.3978; 0.3945 0.1264 0.6464; 0.3418 0.1182 0.8953; 0.3324 0.4149 0.1489; 0.4215 0.3818 0.3803; 0.3496 0.3801 0.6396; 0.4102 0.3625 0.9135; 0.4061 0.6576 0.1188; 0.3138 0.6032 0.3635; 0.3910 0.6321 0.6266; 0.3572 0.6191 0.8785; 0.3319 0.9032 0.1004; 0.4120 0.8830 0.3576; 0.3312 0.8881 0.5990; 0.4218 0.8846 0.8560; 0.6527 0.1153 0.1346; 0.6040 0.0985 0.3817; 0.6478 0.0958 0.6280; 0.5979 0.1133 0.8812; 0.5958 0.3678 0.1401; 0.6681 0.3540 0.3851; 0.5915 0.3464 0.6323; 0.6615 0.3680 0.8821; 0.6452 0.6154 0.1528; 0.5735 0.6193 0.4036; 0.6450 0.6069 0.6506; 0.6037 0.6138 0.8986; 0.5903 0.8657 0.1163; 0.6706 0.8492 0.3661; 0.5795 0.8460 0.6112; 0.6753 0.8533 0.8644; 0.9140 0.1106 0.1194; 0.8502 0.1422 0.3761; 0.8960 0.1305 0.6362; 0.8428 0.1627 0.8702; 0.8484 0.3719 0.1218; 0.9293 0.3977 0.3590; 0.8395 0.3849 0.6236; 0.9255 0.4103 0.8649; 0.8891 0.6207 0.1636; 0.8185 0.6045 0.4181; 0.8941 0.6325 0.6583; 0.8594 0.6494 0.9047; 0.8431 0.8646 0.1404; 0.9089 0.8923 0.3810; 0.8440 0.8786 0.6413; 0.9306 0.9238 0.8948"}}, "notes_on_the_results": {"doubts": ["The cell that is listed as the polar phase is strongly distorted, and lies 26% of the way to the monoclinic phase. The other energies count from it.", "In r²SCAN, the polar phase distorted past our own limits for counting it as that phase, or changed its variant. It ended 0.28 Å rms from the pure polar phase, with 3 atoms over 0.7 Å from its sites, and 42% of the way to the Pbcn phase.", "In r²SCAN+rVV10 the band by the tetragonal structure passes through a structure 29 meV per formula unit below both polar states. The barrier that is given counts from the start, and the climb out of that structure is larger.", "In PET-MAD the free path passes through a structure 24 meV per formula unit below both polar states. The barrier that is given counts from the start, and the climb out of that structure is larger.", "The structure found as the free path's top lies no higher than an end of its path in LDA (5.9 meV per formula unit), so it's no top there, and isn't given as a barrier."]}, "run_times": ["tighter r²SCAN+rVV10 relaxations of the phases in our DFT code, 7 runs (96 atoms): 78 to 135 s each on 8 vCPUs (AMD EPYC, Intel Xeon).", "one route's r²SCAN+rVV10 relaxations and elastic bands in our DFT code, with starts and steps from PET-MAD, 5 runs (96 atoms): 302 to 2,434 s each on 8 vCPUs (AMD EPYC, Intel Xeon).", "a search for paths with PET-MAD, and its r²SCAN+rVV10 saddles in our DFT code, 2 runs (96 atoms): 891 to 956 s each on 16 vCPUs (AMD EPYC).", "r²SCAN+rVV10 single points in our DFT code, with a search for lower electronic states and Bader charges (96 atoms): 3,678 s on 8 vCPUs (Intel Xeon).", "the phases, bands and saddle relaxed again in r²SCAN, in our DFT code, with steps from PET-MAD, 2 runs (96 atoms): 145 to 473 s each on 8 vCPUs (AMD EPYC, Intel Xeon).", "tighter r²SCAN relaxations of the phases in our DFT code, 2 runs (96 atoms): 48 to 212 s each on 8 vCPUs (AMD EPYC, Intel Xeon).", "r²SCAN single points in our DFT code, with a search for lower electronic states (96 atoms): 560 s on 8 vCPUs (Intel Xeon).", "the phases, bands and saddle relaxed again in PBEsol, in our DFT code, with steps from PET-MAD, 2 runs (96 atoms): 673 to 1,362 s each on 8 vCPUs (Intel Xeon).", "tighter PBEsol relaxations of the phases in our DFT code, 2 runs (96 atoms): 228 to 248 s each on 8 vCPUs (AMD EPYC, Intel Xeon).", "PBEsol single points in our DFT code, with a search for lower electronic states (96 atoms): 151 s on 8 vCPUs (AMD EPYC).", "the phases, bands and saddle relaxed again in LDA, in our DFT code, with steps from PET-MAD, 2 runs (96 atoms): 700 to 1,639 s each on 8 vCPUs (Intel Xeon).", "tighter LDA relaxations of the phases in our DFT code, 2 runs (96 atoms): 34 to 186 s each on 8 vCPUs (AMD EPYC).", "LDA single points in our DFT code, with a search for lower electronic states (96 atoms): 181 s on 8 vCPUs (AMD EPYC).", "HSE06 single points in our DFT code, with a search for lower electronic states (96 atoms): 2,588 s on 16 vCPUs (AMD EPYC).", "HSE06 single points in our DFT code, with a search for lower electronic states, 2 runs (96 atoms): 77 to 98 s each on one H100.", "r²SCAN+rVV10 single points in our DFT code, with a search for lower electronic states and Berry phases (96 atoms): 1,926 s on 8 vCPUs (Intel Xeon).", "PBEsol single points in our DFT code, with a search for lower electronic states and Berry phases (96 atoms): 471 s on 8 vCPUs (AMD EPYC).", "LDA single points in our DFT code, with a search for lower electronic states and Berry phases (96 atoms): 1,016 s on 8 vCPUs (Intel Xeon).", "r²SCAN+rVV10 single points in our DFT code, with a search for lower electronic states (96 atoms): 211 s on 8 vCPUs (Intel Xeon)."]}